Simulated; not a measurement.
{"formula": "CsNiRhBr6", "space_group": "P312", "property": "orbital make-up of the electronic states", "method": {"name": "r²SCAN+U+rVV10 (U = 2.4 eV on Ni), with Löwdin's projections of the states", "program": "our DFT code", "known_error": "In our tests on eleven compounds of Cr to Ni, VASP's U, which acts on other orbitals than our DFT code's, gave the d states 1 to 9 points more of the valence edge, in one made the lowest empty state another band's, and moved the d states' centre up by up to 0.4 eV and the anion's p down by up to 0.6 in the five where those were compared, while another choice of orbitals often changes a share by 10 to 60% of itself."}, "notes": ["Our DFT code projects the states on free atoms' orbitals, made orthogonal by Löwdin's method, and our own script averages over energy, so counts and shares are approximate.", "A shell's centre is the mean energy of the middle 80% of its filled states, over all its element's atoms, and its marks are the means around their 10% and 90% points. Its count includes its share of the bonds, so a formally empty shell has one too.", "Energies are from the valence-band top, and states are counted down to −12 eV, or −17 for Cs 5p and Br 4p. A shell may have gaps between its marks, so its centre is a mean and needn't be a level. Weight in a distant band can pull a mark far out, and the centre too.", "The U lowers the filled states of the shell that it acts on and raises the empty ones, so these figures depend on its size.", "The shares of the highest filled and the lowest empty state are means over any states that are degenerate with them. Those within 0.3 eV can differ, since a flatter band nearby can outweigh that state.", "The rest of the states lies in shells that aren't named, such as most elements' outer s, or in no orbital, as between the atoms. Most metals' empty p shells aren't projected on, so their neighbours' counts and shares take in part of that weight.", "The empty d shell of Cs isn't projected on, so the other atoms' shares take in part of that weight.", "These states are calculated without spin–orbit coupling, which would split Br 4p and Cs 5p.", "The remaining notes are on the crystal's structure and ground state.", "In our tests on five chlorides and bromides, the gap in r²SCAN with a U was up to 1.5 eV too narrow.", "r²SCAN+U+rVV10 can choose the wrong magnetic order, or give one to a crystal that really has none."], "caution": "The crystal's structure or ground state is in some doubt; see the notes after the results.", "structure": {"cell": {"a": 6.469, "c": 8.212}, "sites": [["Cs", "1a", 0, 0, 0], ["Ni", "1d", "1/3", "2/3", 0.5], ["Rh", "1f", "2/3", "1/3", 0.5], ["Br", "6l", 0.3628, 0.0069, 0.3268]], "relaxed_in": "r²SCAN+U+rVV10 (U = 2.4 eV on Ni)", "starting_structure": "a calculated one from the Alexandria database"}, "values": {"filled_shells": {"Cs 5p": {"electrons_per_atom": 6.0, "centre_eV": -7.5, "lower_mark_eV": -7.5, "upper_mark_eV": -7.3}, "Ni 3d": {"electrons_per_atom": 8.3, "centre_eV": -3.59, "lower_mark_eV": -5.3, "upper_mark_eV": -1.8}, "Rh 4d": {"electrons_per_atom": 7.8, "centre_eV": -1.89, "lower_mark_eV": -4.1, "upper_mark_eV": -0.1}, "Br 4p": {"electrons_per_atom": 5.4, "centre_eV": -2.21, "lower_mark_eV": -4.3, "upper_mark_eV": -0.5}}, "shares_within_0.3_eV_of_the_valence_band_top_percent": {"Br 4p": 50, "Rh 4d": 48, "Ni 3d": 1, "the rest": 1}, "shares_within_0.3_eV_of_the_conduction_band_bottom_percent": {"Rh 4d": 47, "Br 4p": 45, "Ni 3d": 2, "the rest": 6}, "shares_of_the_highest_filled_state_percent": {"Br 4p": 50, "Rh 4d": 48, "Ni 3d": 1, "the rest": 1}, "shares_of_the_lowest_empty_state_percent": {"Rh 4d": 49, "Br 4p": 44, "the rest": 8}, "other_spins_edge_below_the_valence_band_top_eV": 0.0, "other_spins_edge_above_the_conduction_band_bottom_eV": 0.02, "top_and_bottom_have_opposite_spins": false}, "ground_state": {"method": "r²SCAN+U+rVV10", "program": "our DFT code", "energy_above_hull_meV_per_atom": 63, "magnetic_order": "ferromagnetic", "kind_of_order_is_decided_in_this_method": false}, "notes_on_the_results": {"notes": ["The highest energy at which Cs 5p holds most of the states is −7.43 eV, and the next band begins 2.05 eV above that.", "The remaining notes are on the crystal's structure and ground state.", "The magnetic order is undecided, since the lowest states are too close to rank with confidence."]}, "run_times": {"this_property": ["Our DFT code, r²SCAN+U+rVV10 single point with density of states (9 atoms, 75 k-points, 700-point k-mesh for the density of states, spin-polarised): 41 s on 16 vCPUs (Intel Xeon)."]}}